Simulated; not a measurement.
{"formula": "SrRhZnGa", "space_group": "R3m", "property": "Bader charges", "method": {"name": "r²SCAN, with Bader's analysis of the density", "program": "our DFT code", "known_error": "In our tests on over 100 crystals, our DFT code's and VASP's mean charges of an element differed by 0.01 e in the median, and by about 0.3 e at most, in perchlorates, where our DFT code's match a calculation with all the electrons."}, "notes": ["A Bader charge is not an oxidation state: in a salt it's usually smaller, and in an alloy it also counts how the atoms share the space.", "Our own script averages the atoms' charges, and gives any maximum of the density on a bond between two like atoms of a non-metal or metalloid to those atoms.", "Electrons between the atoms, as in an electride, count as an atom's unless the density has a maximum there."], "values": {"mean_charges_e": {"Sr": 1.36, "Rh": -1.25, "Zn": -0.13, "Ga": 0.01}, "mean_basin_volumes_Å3": {"Sr": 21.6, "Rh": 26.8, "Zn": 20.5, "Ga": 20.1}}, "structure": {"cell": {"a": 4.341, "c": 16.353}, "sites": [["Sr", "3a", 0, 0, 0], ["Rh", "3a", 0, 0, 0.1885], ["Zn", "3a", 0, 0, 0.8108], ["Ga", "3a", 0, 0, 0.5241]], "relaxed_in": "r²SCAN", "starting_structure": "a calculated one from the Alexandria database"}, "ground_state": {"method": "r²SCAN", "program": "our DFT code", "energy_above_hull_meV_per_atom": 61, "magnetic_order": "none"}, "run_times": {"this_property": ["Our DFT code, r²SCAN single point with Bader charges (4 atoms, 2,560 k-points): 25 s on 4 vCPUs (AMD EPYC)."]}}